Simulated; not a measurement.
{"formula": "CuFe3Cr8S16", "space_group": "P-4m2", "property": "relaxed structure and formation energy", "method": {"name": "r²SCAN", "program": "dft", "known_error": "On magnetic metals in our tests, it missed measured formation enthalpies by 0.08 eV per atom and volumes by 2% on average. Its competing phases and elements may have used any of our builds. Put on one zero, their energies agreed within 0.13 meV per atom in nine of ten, but about one magnetic run in fifty ended in another state."}, "notes": ["A learned potential took the relaxation's first steps, and DFT finished it. No distortion of lower symmetry was looked for, except any that an order of spins or orbitals brings, so the crystal may be unstable against one.", "The hull is built from a list of measured and predicted phases of these elements, in the same method. Most of those were relaxed by a learned potential and then loosely by DFT, which in a few left the potential's cell as it was.", "In our tests the cohesive energies of 22 transition metals missed by 0.4 eV per atom on average, and a compound carries its elements' errors in proportion.", "The states at the Fermi level are averaged over about 0.1 eV.", "A label such as Fe1 counts that element's sites, in the structure's order.", "Our list of phases has no other structure of this formula, so none was compared.", "The relaxed crystal is itself among the listed phases, one from the Materials Project.", "Without a U, r²SCAN can turn an insulating sulfide or selenide with moments into a metal, as r²SCAN did GaV₄S₈ in our tests, though most such metals had no gap in HSE06 either.", "r²SCAN can give a metal moments that are too large, or that the real one lacks, and can choose the wrong order."], "structure": {"cell": {"a": 7.029, "c": 9.934}, "sites": [["Cu", "1a", 0, 0, 0], ["Fe", "1c", 0.5, 0.5, 0.5], ["Fe", "2g", 0, 0.5, 0.2479], ["Cr", "4j", 0.2496, 0, 0.3722], ["Cr", "4k", 0.2459, 0.5, 0.8749], ["S", "4j", 0.2342, 0, 0.6172], ["S", "4j", 0.2664, 0, 0.1323], ["S", "4k", 0.2314, 0.5, 0.6335], ["S", "4k", 0.2664, 0.5, 0.1164]], "relaxed_in": "r²SCAN", "before_relaxation": {"source": "a calculated one from the Materials Project", "space_group": "P-4m2", "cell": {"a": 6.912, "c": 9.749}, "sites": [["Cu", "1a", 0, 0, 0], ["Fe", "1c", 0.5, 0.5, 0.5], ["Fe", "2g", 0, 0.5, 0.2495], ["Cr", "4j", 0.2492, 0, 0.3745], ["Cr", "4k", 0.25, 0.5, 0.8752], ["S", "4j", 0.2416, 0, 0.6233], ["S", "4j", 0.2679, 0, 0.1337], ["S", "4k", 0.2352, 0.5, 0.6307], ["S", "4k", 0.2559, 0.5, 0.121]]}}, "values": {"formation_energy_eV_per_atom": -0.936, "energy_above_hull_meV_per_atom": 0, "cohesive_energy_eV_per_atom": 4.26, "band_gap_eV": 0.0, "states_at_fermi_level_per_eV_per_atom": 0.29, "unenhanced_sommerfeld_coefficient_mJ_per_K2_per_mol_of_atoms": 0.69, "density_g_per_cm3": 3.93, "volume_Å3_per_atom": 17.53, "magnetic_order": "ferrimagnetic", "kind_of_order_is_decided_in_this_method": true, "net_moment_μB_per_formula_unit": 11.0, "dimensions_of_bonding": 3, "is_polar": false, "nearest_neighbours_Å": {"Fe–S": 2.28, "Cu–S": 2.29, "Cr–S": 2.39}, "neighbours": {"Cu": "4 S at 2.29 Å [CuS₄ tetrahedron]", "Fe1 and Fe2": "4 S at 2.28 to 2.31 Å [FeS₄ tetrahedron]", "Cr1 and Cr2": "6 S at 2.39 to 2.44 Å [CrS₆ octahedron, angles 85 to 95°]", "S1, S3 and S4": "1 Fe at 2.28 to 2.31 Å and 3 Cr at 2.40 to 2.44 Å", "S2": "1 Cu at 2.29 Å and 3 Cr at 2.39 Å"}, "shortest_distances_of_other_pairs_Å": {"Cr–Cr": 3.46}, "lowest_mixture_of_other_formulas": [{"formula": "FeCr2S4", "space_group": "Fd-3m", "share_of_atoms": 0.5, "formation_energy_eV_per_atom": -0.929, "structure_is_from": "the Materials Project"}, {"formula": "CuFeCr4S8", "space_group": "F-43m", "share_of_atoms": 0.5, "formation_energy_eV_per_atom": -0.941, "structure_is_from": "the Materials Project"}], "energy_above_that_mixture_meV_per_atom": -1}, "notes_on_the_results": {"notes": ["Through its 4 S, Cu shares corners with 12 Cr. Through its 4 S, each Fe shares corners with 12 Cr. Through its 6 S, Cr1 shares edges with 6 Cr, and corners with 1 Cu and 5 Fe. Through its 6 S, Cr2 shares edges with 6 Cr, and corners with 2 Cu and 4 Fe.", "The formation energy is relative to fcc Cu, ferromagnetic bcc Fe, antiferromagnetic bcc Cr and orthorhombic S₈."]}, "run_times": {"relaxation_and_ground_state": ["The learned potential PET-OMat, first guess at the structure, which DFT may not use (28 atoms): 9 s on 4 vCPUs (AMD EPYC).", "r²SCAN single point, 2 runs (28 atoms): 49 s (96 k-points, light settings) and 69 s (36 k-points, spin-polarised) on 4 vCPUs (AMD EPYC).", "r²SCAN single point, 82 runs (spin-polarised): from 16 s to 2.5 min (both of those: 28 atoms, 96 k-points, light settings) on 16 vCPUs (AMD EPYC), summing to 76 min.", "r²SCAN relaxation, 3 runs (spin-polarised): from 44 s (28 atoms, 72 k-points, 5 steps) to 1.7 min (56 atoms, 36 k-points, 5 steps) on 16 vCPUs (AMD EPYC), summing to 3.5 min.", "r²SCAN single point with band energies, 2 runs (28 atoms, 200 k-points, spin-polarised): 62 s (bands at 3 k-points) and 2.1 min (bands at 78 k-points) on 16 vCPUs (AMD EPYC).", "Together these used 22 vCPU-hours."]}}